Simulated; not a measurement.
{"formula": "CsCoRuF6", "space_group": "P-1", "property": "relaxed structure and formation energy", "method": {"name": "r²SCAN+U (U = 2.3 eV on Co)", "program": "dft", "known_error": "On oxides and halides with a U in our tests, it missed measured formation enthalpies by 0.03 eV per atom and volumes by 1% on average. Its competing phases and elements may have used any of our builds. Put on one zero, their energies agreed within 0.13 meV per atom in nine of ten, but about one magnetic run in fifty ended in another state."}, "notes": ["A learned potential took the relaxation's first steps, and DFT finished it. No distortion of lower symmetry was looked for, except any that an order of spins or orbitals brings, so the crystal may be unstable against one.", "The hull is built from a list of measured and predicted phases of these elements, in the same method. Most of those were relaxed by a learned potential and then loosely by DFT, which in a few left the potential's cell as it was.", "The energies of the metals with a U, and of O₂, F₂ and Cl₂, each have a shift that is fitted to measured formation enthalpies.", "In our tests on fluorides of Cr and Co, the method favoured the metal's higher valence by about 0.2 eV per metal atom, which bears on the energy above the hull.", "A label such as Co1 counts that element's sites, in the structure's order.", "The crystal's structure is within 0.1 Å of space group C2/m.", "The formation energy is relative to bcc Cs, Co's fitted energy, hcp Ru and F₂'s fitted energy.", "Our list of phases has no other structure of this formula, so none was compared.", "The calculation leaves out spin–orbit coupling, which is strong on Ru, and can change or remove the moments, and with them the order and any gap.", "r²SCAN+U can choose the wrong magnetic order, or give one to a crystal that really has none.", "With a U, an order of the d orbitals can distort a crystal far more than it really does."], "caution": "Some of these results are doubtful; see the notes after them.", "structure": {"cell": {"a": 7.388, "b": 7.417, "c": 7.42, "alpha": 60.23, "beta": 60.54, "gamma": 60.37}, "sites": [["Cs", "2i", 0.3796, 0.3702, 0.3677], ["Co", "1a", 0, 0, 0], ["Co", "1d", 0.5, 0, 0], ["Ru", "1b", 0, 0, 0.5], ["Ru", "1c", 0, 0.5, 0], ["F", "2i", 0.0625, 0.6715, 0.0851], ["F", "2i", 0.0656, 0.0827, 0.6713], ["F", "2i", 0.0905, 0.671, 0.6715], ["F", "2i", 0.3169, 0.93, 0.3271], ["F", "2i", 0.3175, 0.3275, 0.9319], ["F", "2i", 0.3187, 0.9288, 0.9327]], "relaxed_in": "r²SCAN+U (U = 2.3 eV on Co)", "before_relaxation": {"source": "a calculated one from the Alexandria database", "space_group": "Imma", "cell": {"a": 7.514, "b": 7.527, "c": 10.663}, "sites": [["Cs", "4e", 0, 0.25, 0.6164], ["Co", "4c", 0.25, 0.25, 0.25], ["Ru", "4a", 0, 0, 0], ["F", "4e", 0, 0.25, 0.3175], ["F", "4e", 0, 0.25, 0.9278], ["F", "16j", 0.1961, 0.0466, 0.1244]]}}, "values": {"formation_energy_eV_per_atom": -2.358, "energy_above_hull_meV_per_atom": 30, "band_gap_eV": 0.66, "gap_is_direct": true, "least_direct_gap_eV": 0.66, "density_g_per_cm3": 4.66, "volume_Å3_per_atom": 16.11, "magnetic_order": "ferrimagnetic", "kind_of_order_is_decided_in_this_method": false, "net_moment_μB_per_formula_unit": 2.0, "dimensions_of_bonding": 3, "is_polar": false, "nearest_neighbours_Å": {"Ru–F": 1.97, "Co–F": 1.99, "Cs–F": 3.14}, "neighbours": {"Cs": "18 F (6 at 3.14 to 3.19 and 12 at 3.65 to 3.84 Å)", "Co1 and Co2": "6 F at 1.99 to 2.05 Å [CoF₆ octahedron, angles 83 to 97°]", "Ru1 and Ru2": "6 F at 1.97 to 2.04 Å [RuF₆ octahedron, angles 83 to 97°]", "F1 and F2": "1 Ru at 1.97 Å, 1 Co at 2.05 Å (Ru–F–Co 134°) and 1 Cs at 3.14 to 3.16 Å", "F3": "2 Ru at 2.04 Å (132° apart) and 2 Cs at 3.19 and 3.65 Å", "F4 and F5": "1 Ru at 1.98 Å, 1 Co at 2.05 Å (Ru–F–Co 135 to 136°) and 2 Cs (1 at 3.18 to 3.19 and 1 at 3.66 to 3.68 Å)", "F6": "2 Co at 1.99 Å (137° apart) and 1 Cs at 3.16 Å"}, "shortest_distances_of_other_pairs_Å": {"Co–Co": 3.69, "Co–Ru": 3.71, "Ru–Ru": 3.72}, "lowest_mixture_of_other_formulas": [{"formula": "CsRuF5", "space_group": "P2_12_12_1", "share_of_atoms": 0.389, "formation_energy_eV_per_atom": -2.424, "structure_is_by_analogy": true}, {"formula": "CoF2", "space_group": "P4_2/mnm", "share_of_atoms": 0.333, "formation_energy_eV_per_atom": -2.363, "structure_is_from": "the Materials Project"}, {"formula": "Cs2RuF6", "space_group": "P-3m1", "share_of_atoms": 0.25, "formation_energy_eV_per_atom": -2.63, "structure_is_by_analogy": true}, {"formula": "Ru", "share_of_atoms": 0.028}], "energy_above_that_mixture_meV_per_atom": 30}, "notes_on_the_results": {"notes": ["The crystal's relaxation began in space group Imma with 18 atoms in the primitive cell, and didn't keep that symmetry.", "Through its 6 F, each Co shares corners with 2 Co (Co–F–Co 137°) and 4 Ru. Through its 6 F, each Ru shares corners with 4 Co and 2 Ru (Ru–F–Ru 132°). That count leaves out Cs.", "The magnetic order is undecided, since the lowest states are too close to rank with confidence.", "Occupations of the d shells' natural orbitals, out of 1 for each spin, with U = 2.3 eV on Co: Co1, majority 1.00 × 3, 0.99 × 2 and minority 0.99 × 2, 0.10, 0.08, 0.03; Co2, majority 1.00 × 3, 0.99 × 2 and minority 1.00, 0.99, 0.10, 0.08, 0.04.", "The electrons with a U may settle in several states, and this is the lowest that a search found in this cell. The orbitals with a U have less symmetry than the starting structure, and the atoms were free to follow.", "The band gap is direct, at the zone-boundary point k = (0, 0.5, 0.5). Both edges of the gap belong to the majority spin. The valence bands are as high at Γ, to within 0.01 eV. Here k is in the reciprocal axes of the conventional cell.", "The crystal has moments on Ru, which has no U, and in our tests on such compounds the gap in r²SCAN+U was typically a third of HSE06's."]}, "run_times": {"relaxation_and_ground_state": ["The learned potential PET-OMat, first guess at the structure, which DFT may not use (18 atoms): 11 s on 4 vCPUs (AMD EPYC).", "r²SCAN+U single point, 6 runs (18 atoms, 3×3×3 k-mesh, spin-polarised): from 11 s (light settings) to 32 s on 4 vCPUs (AMD EPYC), summing to 2.0 min.", "r²SCAN+U single point, 30 runs: from 9 s (18 atoms, 4×4×4 k-mesh, light settings) to 5.0 min (36 atoms, 72 k-points, spin-polarised) on 16 vCPUs, summing to 30 min.", "r²SCAN+U search for the lowest filling of the orbitals, 3 runs (18 atoms, spin-polarised, light settings): from 19 s (12 k-points) to 5.2 min (2×2×2 k-mesh) on 4 vCPUs (AMD EPYC), summing to 8.4 min.", "r²SCAN+U relaxation, 7 runs (spin-polarised): from 38 s (18 atoms, 4×4×4 k-mesh, 3 steps) to 2.4 min (36 atoms, 72 k-points, 5 steps) on 16 vCPUs, summing to 9.2 min.", "r²SCAN+U single point with band energies, 2 runs (18 atoms, 144 k-points, spin-polarised): 50 s (bands at 38 k-points) and 74 s (bands at 247 k-points) on 16 vCPUs (Intel Xeon).", "Together these used 12 vCPU-hours."]}}